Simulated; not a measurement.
{"formula": "P2O5", "space_group": "Pnma", "property": "point defect", "of": {"defect": "O vacancy", "site": ["O", "8d", 0.1299, 0.0017, 0.2905]}, "method": {"name": "HSE06 supercell at one k-point, with the atoms held where r²SCAN+rVV10 left them after a search in PBEsol, and corrected for its size", "program": "VASP 6.6.1, with our DFT code for the band gap and the permittivities, and pydefect 0.10.1 for the correction", "known_error": "Seven anion vacancies' levels were 0.5 eV from measured ones on average."}, "notes": ["Charges from +2 to −2 were calculated, in a supercell of 112 atoms whose images lie 11.5 Å apart. There, at one mean-value k-point, away from Γ, VASP relaxed 17 defect structures with PBEsol, and then, with r²SCAN+rVV10, the best at each charge that the defect held. A relaxation stops, often at its first step in the second functional, once it is predicted to gain under 4 meV more in the first or 8 meV in the second, and that gain is counted. One that runs out of steps may have up to 50 meV left. The size correction (after Kumagai and Oba) uses a static permittivity of 4.0 to 7.3 by axis. Of three sites it is on the one that is lowest at a charge of +2, by 2.73 and 4.14 eV in PBEsol. Its other charges were started only there, and on another site its levels may differ. Of the four sites that O has, only three were calculated.", "Only the nearest neighbours are listed, so longer bonds may be left out.", "The remaining notes are on the crystal's structure and ground state.", "The gap in r²SCAN+rVV10 is typically 20 to 30% too narrow, by our tests."], "caution": "Some of these results are doubtful; see the notes after them.", "values": {"host_band_gap_eV": 7.43, "stable_charges": [2, 0, -2], "transition_levels": [{"charges": "+2/0", "above_valence_band_eV": 2.9, "below_conduction_band_eV": 4.53}, {"charges": "0/-2", "above_valence_band_eV": 5.09, "below_conduction_band_eV": 2.34}]}, "structure": {"cell": {"a": 9.1, "b": 4.899, "c": 7.108}, "sites": [["P", "4c", 0.0943, 0.25, 0.1581], ["P", "4c", 0.2619, 0.25, 0.7972], ["O", "4c", 0.1425, 0.25, 0.6635], ["O", "4c", 0.2257, 0.25, 0.0146], ["O", "4c", 0.4443, 0.25, 0.4133], ["O", "8d", 0.1299, 0.0017, 0.2905]], "relaxed_in": "r²SCAN+rVV10", "starting_structure": "a measured one from the Crystallography Open Database"}, "ground_state": {"method": "r²SCAN+rVV10", "program": "our DFT code", "energy_above_hull_meV_per_atom": 0, "magnetic_order": "none"}, "notes_on_the_results": {"notes": ["VASP then ran HSE06 on five of the defect's structures and on the perfect cell, with the atoms held. Those are the states that were stable in r²SCAN or might become so, and the hybrid hasn't tested any other charge. The valence-band top is the perfect cell's highest level, moved by r²SCAN's step from its k-point to the true top, and the gap of 7.4 eV is HSE06's by our DFT code.", "As the Fermi level rises through the gap, the defect's charge goes from +2 to 0, then −2. (+2/0) lies 2.90 eV above the valence-band top and 4.53 eV below the conduction-band bottom. It takes more than one electron at once (negative U), and there the charge +1 lies 1.15 eV higher. (0/−2) lies 5.09 eV above the valence-band top and 2.34 eV below the conduction-band bottom. It takes more than one electron at once (negative U), and there the charge −1 lies 0.14 eV higher.", "Counting from the valence-band top, the study from r²SCAN+rVV10's energies, in the same gap, has (+2/0) at 2.77 eV; (0/−1) at 5.12 eV; (−1/−2) at 5.14 eV.", "At a charge of +2, one P atom nearby moves 1.0 Å away from the site, and then has 4 O at 1.44 to 1.72 Å, while one other P atom moves 1.0 Å away from the site. At a charge of 0, its 2 nearest P (at first 1.58 Å away) move about 0.2 Å inwards. At a charge of −2, one O atom nearby moves 1.0 Å away from the site, and then has 2 P at 1.58 to 1.79 Å.", "HSE06 often makes so wide a gap too narrow, by a few tenths of an eV or, in the widest, by over 2 eV, so levels may lie further from one edge or both than is given, and one just inside the true gap may be missed."]}, "run_times": {"this_property": ["Our DFT code, r²SCAN single point, 2 runs (28 atoms): 11 s (36 k-points) and 23 s (120 k-points) on 4 vCPUs (Intel Xeon 6975P-C).", "Our DFT code, r²SCAN single point with band energies, 3 runs (28 atoms): from 11 s (72 k-points, bands at 4 k-points) to 34 s (36 k-points, bands at 65 k-points) on 4 vCPUs, summing to 62 s.", "Our DFT code, HSE06 single point with band energies (28 atoms, 16 k-points, bands at 2 k-points): 65 s on 16 vCPUs (AMD EPYC).", "Our DFT code, r²SCAN DFPT Γ-point phonons, permittivity and Born charges with their ground state (28 atoms, 36 k-points, further k-points of its own for the field's response): 40 s on 16 vCPUs (AMD EPYC).", "pydefect, finite-size charge corrections, 20 runs: 3 to 4 s each on 4 vCPUs (AMD EPYC), summing to 70 s.", "Its runs, timed or not, include those on the perfect crystal, and the semilocal search for the defect's structures."]}}